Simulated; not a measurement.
{"formula": "MnPdAu2", "space_group": "P4/mmm", "property": "electric field gradients and quadrupole couplings", "method": {"name": "r²SCAN", "program": "our DFT code", "known_error": "These runs use our DFT code's usual PAW data, as the ground state did."}, "notes": ["The gradients are for atoms at rest. Vzz is the tensor's principal value of largest size. A coupling is the size of eQVzz/h, for the isotope's tabulated quadrupole moment Q (Stone, IAEA, INDC(NDS)-0833, 2021).", "Spin–orbit coupling is left out, which can move the gradients at and beside Au. In our tests it moved some heavy elements' by next to nothing, and Bi's in Bi₂Se₃ by over half.", "The gradients are those of the magnetic state, whose order, uneven filling of the orbitals or slight distortion can give a site a gradient or an asymmetry that the structure's symmetry forbids. Where it makes a site's atoms differ, the largest is given. An NQR line leaves out the hyperfine field of that order, which would split it.", "The remaining notes are on the crystal's structure and ground state.", "r²SCAN can give a metal moments that are too large, or that the real one lacks, and can choose the wrong order."], "caution": "Some of these results are doubtful; see the notes after them.", "values": {"sites": {"Mn": {"Vzz_1e21_V_per_m2": 0.85, "asymmetry": 0.0, "isotope": "55Mn", "quadrupole_coupling_size_MHz": 6.76, "highest_NQR_line_MHz": 2.03}, "Pd": {"Vzz_1e21_V_per_m2": -3.4, "asymmetry": 0.0, "isotope": "105Pd", "quadrupole_coupling_size_MHz": 54.3, "highest_NQR_line_MHz": 16.3}, "Au": {"Vzz_1e21_V_per_m2": -9.42, "asymmetry": 0.97, "isotope": "197Au", "quadrupole_coupling_size_MHz": 125, "highest_NQR_line_MHz": 71.5}}}, "structure": {"cell": {"a": 4.029, "c": 3.987}, "sites": [["Mn", "1a", 0, 0, 0], ["Pd", "1c", 0.5, 0.5, 0], ["Au", "2e", 0, 0.5, 0.5]], "relaxed_in": "r²SCAN", "starting_structure": "a calculated one from the Open Quantum Materials Database"}, "ground_state": {"method": "r²SCAN", "program": "our DFT code", "energy_above_hull_meV_per_atom": 0, "magnetic_order": "antiferromagnetic"}, "notes_on_the_results": {"notes": ["By Löwdin's projections in our DFT code, Au's d orbitals hold 9.72 electrons, and dxy + dx²−y² − (dxz + dyz)/2 − dz² is 0.00, with z along the axis of Vzz. These counts move charge from anions to cations, so they compare only between sites with like neighbours, and to about 0.03 electron. A positive imbalance makes Vzz more positive, but uneven p orbitals, which aren't counted, often outweigh it.", "The gradient at Pd is what is left of large parts that cancel. In our repeats of gradients over 0.3 × 10²¹ V/m² that passed our other checks, our DFT code's and VASP's sizes differed by over a quarter at 3 of 36 sites of Pd.", "The gradient at Au is less sure than the known error says. Those of linear gold(I) were 11 to 38% too small, and those of square-planar gold(III) up to 1.9 mm/s off, most of all where the measured one is near zero.", "At Mn and Pd, a coarser mesh of k-points may change the gradient by up to a quarter, or by 0.04 × 10²¹ V/m² where it is small.", "Where the asymmetry is near 1, Vzz's sign and axis say little."]}, "run_times": {"this_property": ["Our DFT code, r²SCAN single point with electric field gradients (8 atoms, 3,072 k-points, spin-polarised): 65 s on 16 vCPUs (Intel Xeon).", "Our DFT code, r²SCAN single point with electric field gradients on a coarser k-mesh as a check (8 atoms, 1,440 k-points, spin-polarised): 4.6 min on 4 vCPUs (Intel Xeon).", "Our DFT code, r²SCAN single point (8 atoms, 648 k-points, spin-polarised): 43 s on 4 vCPUs (AMD EPYC).", "Together these used 38 vCPU-minutes."]}}